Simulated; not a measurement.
{"formula": "Na5CoH8", "space_group": "Cmmm", "property": "band gap", "method": {"name": "HSE06, without phonons or spin–orbit coupling, but for the values that name the coupling", "program": "dft", "known_error": "In our tests on eight compounds of Cr, Fe, Co or Ni without moments, HSE06's gap was always wider than the measured one, by 0.5 to 2.3 eV, about as much as it lay above plain r²SCAN's."}, "notes": ["If this gap lies between the filled and the empty d levels of Co, HSE06 may overstate it, since in pyrite it sets such levels over 1 eV farther apart than GW does (Zhang and Jiang, 2021, Front. Chem. 9, 747972).", "Coordinates of k are in the reciprocal axes of the conventional cell."], "structure": {"cell": {"a": 6.552, "b": 8.619, "c": 6.416}, "sites": [["Na", "2a", 0, 0, 0], ["Na", "8m", 0.25, 0.25, 0.2604], ["Co", "2d", 0, 0, 0.5], ["H", "4i", 0, 0.2616, 0], ["H", "4j", 0, 0.1801, 0.5], ["H", "8o", 0.1683, 0, 0.3306]], "relaxed_in": "r²SCAN", "starting_structure": "a calculated one, made by putting other elements into a structure from the Materials Project or the Crystallography Open Database and relaxing it with the learned potential PET-OMat"}, "values": {"band_gap_eV": 4.01, "gap_type": "indirect", "valence_top_at": "Γ", "conduction_bottom_at": "zone-boundary point k = (0, 1, 0)", "least_direct_gap_eV": 4.25, "least_direct_gap_at": "zone-boundary point k = (0, 1, 0)", "band_gap_with_spin_orbit_eV": 3.98}, "ground_state": {"method": "r²SCAN", "program": "dft", "energy_above_hull_meV_per_atom": 49, "band_gap_eV": 2.54, "magnetic_order": "none"}, "notes_on_the_results": {"notes": ["The gap with spin–orbit coupling is HSE06's, less the 0.03 eV that the coupling takes from the gap in r²SCAN on this structure."]}, "run_times": {"this_property": ["HSE06 single point with band energies (14 atoms, 64 k-points, bands at 2 k-points): 19 s on 16 vCPUs (Intel Xeon).", "r²SCAN+SOC single point with band energies (14 atoms, 60 k-points, with a search for the band edges over many further k-points): 10 s on 16 vCPUs (Intel Xeon).", "Together these used 7.7 vCPU-minutes.", "Of these, the runs added for a study of the band edges with spin–orbit coupling (methods run: r²SCAN+SOC) used 2.7 vCPU-minutes.", "A calculation may also rest on runs that weren't added for it."]}}